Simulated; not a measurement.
{"formula": "NdSm3S6", "space_group": "P2_1/m", "property": "refractive index and optical absorption", "method": {"name": "r²SCAN+rVV10 by independent particles, moved to HSE06's gap, without excitons, local fields, phonons or spin–orbit coupling", "program": "our DFT code", "known_error": "We have no test with 4f electrons held in the core, and in our tests on 54 other crystals with direct gaps over 1.2 eV, it missed the refractive index measured below the gap by 3% on average."}, "notes": ["The 4f electrons of Nd and Sm are held in the core, so every transition from or to them is missing, and the real crystal can absorb light below these onsets.", "The onsets share the error of HSE06's gap. In our tests on six semiconductors with 4f electrons in the core, HSE06's gap was narrower than the measured one, mostly an edge of absorption, by 0.35 eV on average and by up to 0.6.", "The remaining notes are on the crystal's structure and ground state.", "Nd and Sm are calculated as trivalent, with their 4f electrons held in the core, so those moments and levels are left out. Their PAW files are pslibrary's, regenerated with an added f projector that was set by agreement with VASP.", "Sm's empty 4f level may really lie below the conduction band, and narrow the gap.", "The gap in r²SCAN+rVV10 is typically 20 to 30% too narrow, by our tests."], "caution": "Some of these results are doubtful; see the notes after them.", "values": {"refractive_index_at_long_wavelengths": 2.52, "electronic_permittivity": 6.37, "refractive_index_at_589_nm": 2.72, "refractive_index_at_589_nm_by_polarisation": {"along a": 2.69, "along b": 2.72, "perpendicular to the ab plane": 2.73}, "birefringence_at_long_wavelengths": 0.029, "birefringence_at_589_nm": 0.04, "abbe_number": null, "onset_of_direct_absorption_at_1_per_μm_eV": 2.39, "onset_above_band_gap_eV": 0.6, "onset_of_direct_absorption_at_10_per_μm_eV": 3.6, "direct_absorption_at_589_nm_per_μm": 0.049, "efficiency_of_an_ideal_solar_cell_0.5_μm_thick_by_direct_absorption_percent": 10.8}, "structure": {"cell": {"a": 11.192, "b": 4.039, "c": 11.508, "beta": 108.48}, "sites": [["Nd", "2e", 0.0469, 0.25, 0.1918], ["Sm", "2e", 0.1617, 0.25, 0.5847], ["Sm", "2e", 0.4356, 0.25, 0.3311], ["Sm", "2e", 0.6816, 0.25, 0.0039], ["S", "2e", 0.1139, 0.25, 0.9623], ["S", "2e", 0.3979, 0.25, 0.5616], ["S", "2e", 0.4791, 0.25, 0.1123], ["S", "2e", 0.7425, 0.25, 0.7757], ["S", "2e", 0.8082, 0.25, 0.2513], ["S", "2e", 0.9171, 0.25, 0.5981]], "relaxed_in": "r²SCAN+rVV10", "starting_structure": "a calculated one from the Alexandria database"}, "ground_state": {"method": "r²SCAN+rVV10", "program": "our DFT code", "energy_above_hull_meV_per_atom": 30, "magnetic_order_without_4f_moments": "none"}, "notes_on_the_results": {"notes": ["Every transition is moved up by 0.50 eV, which makes the least direct gap 1.79 eV, as in HSE06. That is also its band gap.", "The transition across r²SCAN+rVV10's least direct gap, at Γ, is forbidden or nearly so: its Kane energy 2|p|²/m is under 0.01 eV. The first transition at that point whose mean Kane energy is 1 eV or more lies 1.40 eV higher.", "Direct absorption that is under 1 per μm, but can still matter in a thick piece, begins at the least direct gap of 1.79 eV.", "Some polarisation reaches 1 per μm at 2.33 eV, and at 2.48 eV all of them do, a spread of 0.15 eV. The first polarisation lies at 27° from c and the last along b, 90° apart.", "Up to 9 eV, the mean ε₂, smoothed by 0.1 eV, has a peak of 9.1 at 6.9 eV.", "Light of 589 nm lies above the direct gap, so the index there is the real part of a complex one, which we haven't tested and which can change fast with the wavelength. The mean index rises by 0.1732 from 656 to 486 nm, for an Abbe number of 9.9, which doesn't count, since the crystal absorbs at or near those wavelengths.", "Sunlight (AM1.5G) offers 20.0 mA/cm² above the band gap of 1.79 eV, of which a film 500 nm thick on a mirror, with no reflection at its front, absorbs 8.1. With only the radiative loss of a perfect absorber with that gap, a film's efficiency would be 10.8%."]}, "run_times": {"this_property": ["Our DFT code, HSE06 single point with band energies (20 atoms, 36 k-points, bands at 3 k-points): 24 min on 32 vCPUs (Intel Xeon).", "Our DFT code, r²SCAN+rVV10 single point with independent-particle optics (20 atoms, 40 k-points, 20-point k-mesh for the optics, 210 bands, k·p interpolation between the k-points): 55 s on 16 vCPUs (Intel Xeon).", "Our DFT code, r²SCAN+rVV10 single point with independent-particle optics (20 atoms, 40 k-points, 1 k-point for the optics, 70 empty bands): 20 s on 16 vCPUs (Intel Xeon).", "Together these used 13 vCPU-hours."]}}